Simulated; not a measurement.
{"formula": "CuAlGeTe4", "space_group": "I-4", "property": "electric field gradients and quadrupole couplings", "method": {"name": "r²SCAN+rVV10", "program": "dft", "known_error": "In our tests on 74 crystals, 83 quadrupole couplings of various elements lay typically 10% from the measured ones, and within 25% four times in five, though small ones can be far off."}, "notes": ["The gradients are for atoms at rest. Vzz is the tensor's principal value of largest size. A coupling is the size of eQVzz/h, for the isotope's tabulated quadrupole moment Q (Stone, IAEA, INDC(NDS)-0833, 2021).", "Spin–orbit coupling is left out, which can move the gradients at and beside Te. In our tests it moved some heavy elements' by next to nothing, and Bi's in Bi₂Se₃ by over half.", "The remaining notes are on the crystal's structure and ground state.", "r²SCAN+rVV10 puts Cu's and Ag's filled d levels too high, so such a compound's gap is typically 0.6 to 1.1 eV too narrow, and can close.", "With spin–orbit coupling a gap in r²SCAN+rVV10 is usually too narrow, so it needn't be nearer the real one than the gap without."], "values": {"sites": {"Cu": {"Vzz_1e21_V_per_m2": 0.75, "asymmetry": 0.0, "Vzz_axis": "along c", "isotope": "63Cu", "quadrupole_coupling_size_MHz": 4.01, "highest_NQR_line_MHz": 2.0}, "Al": {"Vzz_1e21_V_per_m2": 0.24, "asymmetry": 0.0, "isotope": "27Al", "quadrupole_coupling_size_MHz": 0.841, "highest_NQR_line_MHz": 0.252}, "Ge": {"Vzz_1e21_V_per_m2": 0.064, "asymmetry": 0.0, "isotope": "73Ge", "quadrupole_coupling_size_MHz": 0.302, "highest_NQR_line_MHz": 0.05}, "Te": {"Vzz_1e21_V_per_m2": 43.4, "asymmetry": 0.77}}}, "structure": {"cell": {"a": 5.917, "c": 11.634}, "sites": [["Cu", "2a", 0, 0, 0], ["Al", "2c", 0, 0.5, 0.25], ["Ge", "2b", 0, 0, 0.5], ["Te", "8g", 0.2287, 0.2659, 0.8679]], "relaxed_in": "r²SCAN+rVV10", "starting_structure": "a calculated one, made by putting other elements into a structure from the Materials Project or the Crystallography Open Database and relaxing it with the learned potential PET-OMat"}, "ground_state": {"method": "r²SCAN+rVV10", "program": "dft", "energy_above_hull_meV_per_atom": 0, "magnetic_order": "none"}, "notes_on_the_results": {"notes": ["By Löwdin's projections, Cu's d orbitals hold 9.82 electrons, and dxy + dx²−y² − (dxz + dyz)/2 − dz² is +0.01, with z along the axis of Vzz. These counts move charge from anions to cations, so they compare only between sites with like neighbours, and to about 0.03 electron. A positive imbalance makes Vzz more positive, but uneven p orbitals, which aren't counted, often outweigh it."]}, "run_times": {"this_property": ["r²SCAN+rVV10 single point with electric field gradients (7 atoms, 200 k-points): 34 s on 4 vCPUs (AMD EPYC).", "r²SCAN+rVV10 single point (7 atoms, 200 k-points): 28 s on 4 vCPUs (AMD EPYC).", "Together these used 4.1 vCPU-minutes."]}}